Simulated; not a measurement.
{"formula": "SnHPO3", "space_group": "Cc", "property": "band gap", "method": {"name": "HSE06, without phonons or spin–orbit coupling, but for the values that name the coupling", "program": "dft"}, "notes": ["HSE06's band edges were sought on its k-mesh, at points where the ground state's bands lie at or near their edges, and where its own levels pointed to a narrower gap. So a place that symmetry doesn't fix is usually taken from those bands, and is only rough.", "The change that spin–orbit coupling makes to the gap is from HSE06 made self-consistent with it.", "Coordinates of k are in the reciprocal axes of the conventional cell."], "structure": {"cell": {"a": 7.053, "b": 12.112, "c": 4.649, "beta": 122.48}, "sites": [["Sn", "4a", 0, 0.1333, 0], ["H", "4a", 0.055, 0.44, 0.5662], ["P", "4a", 0.3983, 0.1381, 0.8413], ["O", "4a", 0.0363, 0.2803, 0.2772], ["O", "4a", 0.2231, 0.0745, 0.5239], ["O", "4a", 0.2953, 0.1937, 0.0248]], "relaxed_in": "r²SCAN+rVV10", "starting_structure": "a measured one from the Crystallography Open Database"}, "values": {"band_gap_eV": 4.41, "gap_type": "indirect", "valence_top_at": "Γ", "conduction_bottom_at": "near k = (0.17, 0.28, −0.56)", "least_direct_gap_eV": 4.64, "least_direct_gap_at": "Γ", "band_gap_with_spin_orbit_eV": 4.37, "least_direct_gap_with_spin_orbit_eV": 4.62}, "ground_state": {"method": "r²SCAN+rVV10", "program": "dft", "energy_above_hull_meV_per_atom": 6, "band_gap_eV": 3.76, "band_gap_with_spin_orbit_eV": 3.72, "magnetic_order": "none"}, "notes_on_the_results": {"on_the_method": {"known_error": "In our tests on crystals other than halides to which it gave 4 to 6 eV, HSE06 missed 14 measured band gaps by 0.4 eV on average, nearly always too narrow, and 28 edges of absorption by as much, either way."}}, "run_times": {"this_property": ["HSE06 single point with band energies, 2 runs (12 atoms): 15 s (24 k-points, bands at 1 k-point) and 21 s (36 k-points, bands at 7 k-points) on 16 vCPUs (AMD EPYC).", "HSE06+SOC single point with band energies (12 atoms, 24 k-points, bands at 1 k-point): 86 s on 16 vCPUs (AMD EPYC).", "Together these used 33 vCPU-minutes."]}}